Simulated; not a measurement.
{"formula": "TiMnRh2", "space_group": "P4/mmm", "property": "magnetic moments under pressure", "method": {"name": "r²SCAN, from cells of slightly less and more volume with the shape and atoms relaxed, at 0 K", "program": "dft", "known_error": "In our tests of r²SCAN on three strongly magnetic metals, the net moment's fall with pressure was within 12% of the measured one in two of them, but three times too small in YFe₂, and in 29 crystals whose d ln m/d ln V was 1 or more, another meta-GGA found no magnetic order in half, and typically differed by a factor of two in the rest."}, "notes": ["The remaining notes are on the crystal's structure and ground state.", "r²SCAN can give a metal moments that are too large, or that the real one lacks, and can choose the wrong order."], "caution": "The crystal's structure or ground state is in some doubt; see the notes after the results.", "structure": {"cell": {"a": 3.097, "c": 6.037}, "sites": [["Ti", "1a", 0, 0, 0], ["Mn", "1b", 0, 0, 0.5], ["Rh", "2h", 0.5, 0.5, 0.2416]], "relaxed_in": "r²SCAN", "starting_structure": "a calculated one from the Open Quantum Materials Database"}, "values": {"log_moment_slope_with_log_volume": 0.32, "hydrostatic_bulk_modulus_GPa": 188}, "ground_state": {"method": "r²SCAN", "program": "dft", "energy_above_hull_meV_per_atom": 7, "magnetic_order": "antiferromagnetic", "kind_of_order_is_decided_in_this_method": false}, "notes_on_the_results": {"notes": ["With 2% less and more volume (steps of 0.02 in ln V), and the shape and atoms relaxed, in the same magnetic order, the pressure changes by +3.95 and −3.59 GPa, which is a bulk modulus of 188 GPa. Each 1% of volume changes a by 0.30% and c by 0.39%.", "The integral of the spin density's size, which is 1.33 μB per atom, changes by −0.64% when squeezed and by +0.64% when stretched, so d ln m/d ln V is 0.32.", "The remaining notes are on the crystal's structure and ground state.", "The crystal lies 7 meV per atom above another structure of this formula, one from the Materials Project in space group Fm-3m.", "The magnetic order is undecided, since the lowest states are too close to rank with confidence."]}, "run_times": {"this_property": ["r²SCAN relaxation in a fixed cell, 5 runs (8 atoms, 726 k-points, spin-polarised): from 11 s (1 step) to 26 s (3 steps) on 16 vCPUs, summing to 97 s."]}}